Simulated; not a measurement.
{"formula": "KCdCl3", "space_group": "Pnma", "property": "phonon spectrum", "method": {"name": "harmonic phonons by finite displacements in r²SCAN+rVV10", "program": "The DFT code for the forces and phonopy 4.13 for the interpolation, with our own scripts for the force constants and sums", "known_error": "In our tests of r²SCAN on insulators without moments, the highest optical frequency at Γ, without any longitudinal shift, was typically 1.3% from the measured one (91 crystals) and the entropy at 298 K 1.2% (62), with nine in ten within about 6 and 4%, but one soft polar mode was 30% too low."}, "notes": ["The force constants are from frozen waves at 8 distinct wavevectors, on a superlattice that is at least 7 Å across.", "The LO–TO splitting is from Born charges and ε∞ found by perturbation theory with r²SCAN.", "The optical frequencies at Γ are without the shift of the longitudinal modes.", "On a superlattice under 10 Å across the displacements may be off by 5% or more, since it has few of the long waves on which they rest.", "The sums over the modes are given whether or not the crystal survives to each temperature, and leave out anharmonicity and thermal expansion.", "An instability between the calculated wavevectors could be missed, as could a weak one to a uniform strain.", "The Debye temperature is that of a Debye spectrum with the same mean frequency, and can lie far from the usual one, which rests on the sound waves.", "The dispersion's lines are in the reciprocal axes of the conventional cell, and run from Γ up to the wave that doubles the primitive cell. A point with * is interpolated, which is least sure for the lowest branches, and can make a real mode imaginary. At ζ = 0 the longitudinal modes have their shift for that direction. On a superlattice under 10 Å across, a low mode with * can be off by half or more, as one was in our test of HfVGe.", "Wavevectors q are in the reciprocal axes of the conventional cell.", "The remaining notes are on the crystal's structure and ground state.", "The gap of a halide in r²SCAN+rVV10 is typically 25 to 35% too narrow, by our tests."], "values": {"has_imaginary_modes": false, "highest_frequency_cm-1": 263, "optical_frequencies_at_gamma_cm-1": [34, 35, 38, 53, 56, 57, 60, 61, 61, 67, 69, 86, 88, 89, 90, 98, 99, 106, 110, 110, 110, 110, 113, 122, 122, 123, 127, 129, 130, 133, 136, 138, 138, 141, 141, 149, 150, 166, 166, 167, 167, 177, 181, 183, 185, 193, 194, 204, 207, 220, 226, 228, 232, 243, 250, 255, 262], "highest_longitudinal_frequency_at_gamma_cm-1": 263, "frequencies_at_zone_boundary_cm-1": {"q = (0, 0, 1/2)": [20, 20, 23, 23, 38, 38, 47, 47, 61, 61, 63, 63, 64, 64, 82, 82, 95, 95, 99, 99, 110, 110, 110, 110, 114, 114, 119, 119, 124, 124, 132, 132, 138, 138, 139, 139, 142, 142, 150, 150, 166, 166, 172, 172, 174, 174, 191, 191, 194, 194, 205, 205, 227, 227, 233, 233, 253, 253, 262, 262], "q = (1/2, 0, 0)": [27, 27, 40, 40, 41, 41, 52, 52, 53, 53, 69, 69, 76, 76, 78, 78, 80, 80, 91, 91, 101, 101, 114, 114, 121, 121, 122, 122, 124, 124, 130, 130, 130, 130, 136, 136, 146, 146, 157, 157, 169, 169, 179, 179, 183, 183, 184, 184, 193, 193, 217, 217, 221, 221, 229, 229, 246, 246, 260, 260], "q = (1/2, 0, 1/2)": [34, 34, 35, 35, 42, 42, 50, 50, 51, 51, 76, 76, 77, 77, 77, 77, 79, 79, 86, 86, 105, 105, 111, 111, 122, 122, 122, 122, 123, 123, 127, 127, 132, 132, 134, 134, 150, 150, 151, 151, 175, 175, 180, 180, 183, 183, 184, 184, 192, 192, 208, 208, 223, 223, 232, 232, 249, 249, 258, 258], "q = (0, 1/2, 0)": [55, 55, 57, 57, 66, 66, 68, 68, 77, 77, 89, 89, 91, 91, 92, 92, 96, 96, 105, 105, 106, 106, 110, 110, 118, 118, 119, 119, 134, 134, 139, 139, 141, 141, 147, 147, 152, 152, 156, 156, 157, 157, 168, 168, 185, 185, 187, 187, 216, 216, 218, 218, 228, 228, 229, 229, 243, 243, 246, 246], "q = (0, 1/2, 1/2)": [55, 55, 57, 57, 65, 65, 71, 71, 76, 76, 88, 88, 92, 92, 94, 94, 97, 97, 105, 105, 107, 107, 112, 112, 113, 113, 120, 120, 130, 130, 140, 140, 144, 144, 149, 149, 151, 151, 155, 155, 162, 162, 162, 162, 186, 186, 187, 187, 217, 217, 218, 218, 228, 228, 229, 229, 243, 243, 246, 246], "q = (1/2, 1/2, 1/2)": [58, 58, 58, 58, 69, 69, 69, 69, 78, 78, 78, 78, 95, 95, 95, 95, 102, 102, 102, 102, 105, 105, 105, 105, 115, 115, 115, 115, 135, 135, 135, 135, 147, 147, 147, 147, 150, 150, 150, 150, 160, 160, 160, 160, 196, 196, 196, 196, 216, 216, 216, 216, 226, 226, 226, 226, 244, 244, 244, 244], "q = (1/2, 1/2, 0)": [58, 58, 58, 58, 69, 69, 69, 69, 78, 78, 78, 78, 96, 96, 96, 96, 99, 99, 99, 99, 108, 108, 108, 108, 115, 115, 115, 115, 135, 135, 135, 135, 147, 147, 147, 147, 150, 150, 150, 150, 159, 159, 159, 159, 196, 196, 196, 196, 216, 216, 216, 216, 226, 226, 226, 226, 244, 244, 244, 244]}, "dispersion_cm-1": {"(ζ, 0, 0)": {"ζ = 0": [0, 0, 0, 34, 35, 38, 53, 57, 57, 60, 61, 61, 67, 72, 86, 88, 89, 93, 98, 99, 106, 109, 110, 110, 110, 113, 122, 122, 123, 127, 129, 131, 133, 136, 138, 139, 141, 149, 150, 165, 166, 167, 167, 167, 177, 181, 185, 193, 194, 204, 207, 220, 221, 226, 228, 232, 243, 250, 259, 262], "ζ = 1/4*": [17, 23, 29, 34, 37, 39, 50, 53, 58, 58, 64, 67, 70, 73, 80, 85, 86, 88, 90, 97, 97, 109, 110, 116, 117, 118, 122, 122, 122, 129, 129, 130, 130, 134, 135, 139, 140, 148, 152, 163, 167, 173, 173, 173, 176, 180, 186, 191, 192, 201, 211, 220, 220, 224, 228, 231, 244, 248, 259, 261], "ζ = 1/2": [27, 27, 40, 40, 41, 41, 52, 52, 53, 53, 69, 69, 76, 76, 78, 78, 80, 80, 91, 91, 101, 101, 114, 114, 121, 121, 122, 122, 124, 124, 130, 130, 130, 130, 136, 136, 146, 146, 157, 157, 169, 169, 179, 179, 183, 183, 184, 184, 193, 193, 217, 217, 221, 221, 229, 229, 246, 246, 260, 260]}, "(0, ζ, 0)": {"ζ = 0": [0, 0, 0, 34, 35, 38, 53, 56, 57, 60, 61, 61, 68, 69, 86, 88, 89, 90, 98, 99, 106, 109, 110, 110, 110, 113, 122, 123, 127, 129, 130, 132, 133, 136, 138, 139, 141, 146, 149, 150, 166, 167, 167, 177, 181, 183, 185, 193, 194, 204, 207, 220, 226, 228, 231, 232, 243, 250, 255, 262], "ζ = 1/4*": [42, 43, 50, 50, 51, 52, 61, 66, 75, 76, 79, 80, 82, 84, 86, 88, 94, 97, 98, 99, 105, 107, 108, 110, 112, 115, 118, 122, 132, 132, 134, 134, 139, 139, 140, 140, 148, 151, 154, 163, 166, 168, 168, 172, 180, 180, 183, 190, 205, 207, 220, 220, 221, 223, 226, 232, 243, 245, 247, 254], "ζ = 1/2": [55, 55, 57, 57, 66, 66, 68, 68, 77, 77, 89, 89, 91, 91, 92, 92, 96, 96, 105, 105, 106, 106, 110, 110, 118, 118, 119, 119, 134, 134, 139, 139, 141, 141, 147, 147, 152, 152, 156, 156, 157, 157, 168, 168, 185, 185, 187, 187, 216, 216, 218, 218, 228, 228, 229, 229, 243, 243, 246, 246]}, "(0, 0, ζ)": {"ζ = 0": [0, 0, 0, 35, 35, 38, 53, 56, 57, 60, 61, 61, 67, 69, 86, 88, 89, 90, 98, 99, 106, 109, 110, 110, 110, 117, 122, 122, 123, 129, 130, 132, 133, 138, 139, 141, 141, 145, 149, 150, 166, 166, 167, 167, 177, 181, 183, 193, 194, 198, 204, 207, 226, 228, 232, 233, 250, 255, 262, 263], "ζ = 1/4*": [10, 12, 20, 29, 31, 42, 51, 52, 59, 61, 61, 61, 66, 67, 83, 84, 93, 93, 98, 99, 109, 110, 110, 110, 110, 117, 120, 121, 123, 127, 131, 133, 135, 138, 139, 141, 141, 144, 149, 150, 166, 167, 169, 169, 176, 178, 186, 193, 194, 195, 204, 207, 226, 228, 232, 233, 251, 254, 262, 263], "ζ = 1/2": [20, 20, 23, 23, 38, 38, 47, 47, 61, 61, 63, 63, 64, 64, 82, 82, 95, 95, 99, 99, 110, 110, 110, 110, 114, 114, 119, 119, 124, 124, 132, 132, 138, 138, 139, 139, 142, 142, 150, 150, 166, 166, 172, 172, 174, 174, 191, 191, 194, 194, 205, 205, 227, 227, 233, 233, 253, 253, 262, 262]}}, "density_of_states": {"bin_width_cm-1": 20, "percent_of_modes": [0, 3, 8, 9, 11, 13, 11, 12, 6, 7, 5, 7, 6, 0]}, "mean_frequency_cm-1": 136, "mean_frequency_by_element_cm-1": {"K": 108, "Cd": 101, "Cl": 158}, "debye_temperature_of_the_mean_frequency_K": 262, "widest_gap_cm-1": 9, "branch_groups": [{"branches": 56, "range_cm-1": [0, 233], "kinetic_energy_percent": {"Cl": 58, "K": 21, "Cd": 20}}, {"branches": 4, "range_cm-1": [242, 263], "kinetic_energy_percent": {"Cl": 84, "Cd": 16}}], "zero_point_energy_meV_per_atom": 25.4, "vibrational_free_energy_meV_per_atom": {"50 K": 24, "100 K": 19, "200 K": -5, "298 K": -40, "600 K": -191, "1000 K": -451}, "vibrational_entropy_J_per_K_mol_atoms": {"50 K": 5.4, "100 K": 15.1, "200 K": 29.5, "298 K": 38.8, "600 K": 55.9, "1000 K": 68.5}, "isochoric_heat_capacity_J_per_K_mol_atoms": {"50 K": 9.7, "100 K": 18.0, "200 K": 22.8, "298 K": 23.9, "600 K": 24.7, "1000 K": 24.8}, "isochoric_specific_heat_at_298_K_J_per_g_K": 0.464, "mean_on_site_force_constant_N_per_m": {"K": 29, "Cd": 93, "Cl": 59}, "rms_displacement_along_one_axis_at_298_K_Å": {"K": 0.157, "Cd": 0.133, "Cl": 0.138}, "rms_displacement_along_one_axis_at_0_K_Å": {"K": 0.067, "Cd": 0.046, "Cl": 0.061}, "rms_displacement_by_axis_at_298_K_Å": {"K": {"a": 0.173, "b": 0.142, "c": 0.154}, "Cd": {"a": 0.146, "b": 0.117, "c": 0.133}, "Cl": {"a": 0.143, "b": 0.134, "c": 0.138}}}, "structure": {"cell": {"a": 8.687, "b": 3.985, "c": 14.473}, "sites": [["K", "4c", 0.0766, 0.25, 0.1771], ["Cd", "4c", 0.3282, 0.25, 0.9441], ["Cl", "4c", 0.2034, 0.25, 0.7873], ["Cl", "4c", 0.3372, 0.25, 0.5104], ["Cl", "4c", 0.4776, 0.25, 0.1043]], "relaxed_in": "r²SCAN+rVV10", "starting_structure": "a calculated one from the Materials Project"}, "ground_state": {"method": "r²SCAN+rVV10", "program": "dft", "energy_above_hull_meV_per_atom": 0, "magnetic_order": "none"}, "notes_on_the_results": {"notes": ["The zone's boundary is listed only where a wave doubles the cell. The softest mode there has 45% of its kinetic energy on Cd, 40% on Cl and 15% on K, and moves the atoms mostly along a."]}, "run_times": {"this_property": ["r²SCAN+rVV10 single point (20 atoms, 32 k-points): 26 s on 4 vCPUs (AMD EPYC).", "r²SCAN+rVV10 single point, 82 runs: from 9 s (20 atoms, 32 k-points) to 27 s (40 atoms, 16 k-points) on 16 vCPUs (AMD EPYC), summing to 25 min.", "r²SCAN DFPT permittivity and Born charges with their ground state (20 atoms, 20 k-points, further k-points of its own for the field's response): 24 s on 16 vCPUs (AMD EPYC).", "phonopy, phonon spectrum and thermal properties from given force constants (20 atoms): 4 s on 4 vCPUs (AMD EPYC).", "phonopy, phonon density of states from given force constants (20 atoms): 3 s on 4 vCPUs (AMD EPYC).", "phonopy, phonon dispersion from given force constants (20 atoms): 2 s on 4 vCPUs (AMD EPYC).", "Together these used 6.9 vCPU-hours."]}}